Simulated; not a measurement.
{"formula": "EuPtGe", "space_group": "P2_13", "property": "band gap", "method": {"name": "HSE06, without phonons or spin–orbit coupling", "program": "dft", "known_error": "In our tests HSE06 closed several narrow gaps, of up to 0.3 eV, and an optical one of 0.75 eV. A zero can also be false where the real crystal has a lower symmetry."}, "notes": ["The remaining notes are on the crystal's structure and ground state.", "r²SCAN puts Eu's filled 4f levels too high, which narrows the gap of a compound of divalent Eu or closes it, and its volume can be 5% too small.", "r²SCAN can choose the wrong magnetic order in a metal."], "caution": "The crystal's structure or ground state is in some doubt; see the notes after the results.", "values": {"band_gap_eV": 0.0}, "measured": ["Measured: band gap 0 eV (metallic, no gap)."], "structure": {"cell": {"a": 6.532}, "sites": [["Eu", "4a", 0.124, 0.124, 0.124], ["Pt", "4a", 0.8273, 0.8273, 0.8273], ["Ge", "4a", 0.4227, 0.4227, 0.4227]], "relaxed_in": "r²SCAN", "starting_structure": "a measured one from the Crystallography Open Database"}, "ground_state": {"method": "r²SCAN", "program": "dft", "energy_above_hull_meV_per_atom": 0, "band_gap_eV": 0.0, "band_gap_with_spin_orbit_eV": 0.0, "magnetic_order": "ferromagnetic", "kind_of_order_is_decided_in_this_method": false}, "notes_on_the_results": {"notes": ["Neither spin has a gap at the Fermi level in HSE06.", "The remaining notes are on the crystal's structure and ground state.", "The magnetic order is undecided, since the lowest states are too close to rank with confidence.", "Spin–orbit coupling takes the ground state's density of states at the Fermi level from 0.46 to 1.12 per eV per atom. So large a change may come from a sharp peak, and is then unreliable."]}, "run_times": {"this_property": ["HSE06 single point with band energies, 2 runs (12 atoms, 54 k-points, bands at 7 k-points, spin-polarised): 6.1 to 7.2 min each on 16 vCPUs (AMD EPYC).", "PBEsol+U single point, 2 runs (12 atoms, 3×3×3 k-mesh, spin-polarised): 11 s each on 4 vCPUs (AMD EPYC).", "PBEsol+U search for the lowest filling of the orbitals (12 atoms, 3×3×3 k-mesh, spin-polarised, light settings): 40 s on 4 vCPUs (AMD EPYC).", "Together these used 3.6 vCPU-hours."]}}